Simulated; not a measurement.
{"formula": "Nb6NiIr", "space_group": "Pm-3", "property": "Mössbauer parameters", "of": {"nucleus": "193Ir"}, "method": {"name": "r²SCAN", "program": "dft", "known_error": "In our tests its isomer shifts missed 7 measured ones by 0.12 mm/s on average, of a range of 2.5, but none was in an alloy."}, "notes": ["The parameters are for atoms at rest. They are calculated with harder PAW data than usual. Velocities are for the γ ray of 73 keV.", "The isomer shift is against Ir metal, from the density at the nucleus by a straight line that is fitted to the measured shifts of 7 sites. So few sites make the known error itself unsure, and five of them are complex ions, which we calculated in salts of our own choice.", "The values leave out spin–orbit coupling."], "structure": {"cell": {"a": 5.111}, "sites": [["Nb", "6f", 0.2498, 0, 0.5], ["Ni", "1a", 0, 0, 0], ["Ir", "1b", 0.5, 0.5, 0.5]], "relaxed_in": "r²SCAN", "starting_structure": "a calculated one, made by putting other elements into a structure from the Materials Project or the Crystallography Open Database and relaxing it with the learned potential PET-OMat"}, "values": {"sites": {"Ir": {"isomer_shift_mm_per_s": 1.85, "quadrupole_splitting_mm_per_s": 0}}}, "ground_state": {"method": "r²SCAN", "program": "dft", "energy_above_hull_meV_per_atom": 30, "magnetic_order": "none"}, "notes_on_the_results": {"notes": ["By Löwdin's projections, Ir's d orbitals hold 7.80 electrons. These counts move charge from anions to cations, so they compare only between sites with like neighbours, and to about 0.03 electron."]}, "run_times": {"this_property": ["r²SCAN single point with electric field gradients (8 atoms, 3,456 k-points, 800 eV cutoff): 26 s on 16 vCPUs (AMD EPYC).", "r²SCAN single point with electric field gradients (8 atoms, 1,458 k-points, 800 eV cutoff): 56 s on 4 vCPUs (AMD EPYC).", "r²SCAN single point (8 atoms, 686 k-points): 18 s on 4 vCPUs (AMD EPYC).", "Together these used 12 vCPU-minutes."]}}